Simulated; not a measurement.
{"material": "A monolayer of Al₂SeTe₂ (Te–Al–Se–Al–Te from the bottom), of α-In₂Se₃'s type", "series": ["Monolayers of α-In₂Se₃'s type, with X–Al–Se–Al–X from the bottom: the element X changes", "Monolayers of α-In₂Se₃'s type, with Te–X–Se–X–Te from the bottom: the element X changes", "Monolayers of α-In₂Se₃'s type, with Te–Al–X–Al–Te from the bottom: the element X changes", "Monolayers of α-In₂Se₃'s type, with X–Al–Se–Al–Te from the bottom: the element X changes", "Monolayers of α-In₂Se₃'s type, with Te–Al–Se–X–Te from the bottom: the element X changes"], "method": "Plane-wave PAW DFT in VASP, with static nuclei and a dipole correction, for a free-standing layer. It's relaxed in r²SCAN+rVV10 at 500 eV and 9×9 k-points, and everything is relaxed again in each of r²SCAN, PBEsol and LDA. The polar form's lattice is relaxed. HSE06 gives single points on the r²SCAN+rVV10 structures, at 350 eV and 6×6 k-points. Levels are generalised Kohn–Sham ones, on the mesh and the lines of symmetry, or for HSE06 on its mesh and at the main method's edges and valleys. Spin–orbit coupling is left out unless it's named, and starts with spin were tried in r²SCAN+rVV10. The layer's type of structure is assumed, and it may never have been made in that form. The polar form is tested by shaking it and relaxing it again without symmetry, in one cell. A reversal is the same in every cell, on the polar form's lattice. Its path is a climbing-image elastic band without symmetry, by way of the lowest of several forms that lie midway between the polarities. Any other of those that lies under that band's top gets a band too, and the lowest top, to within 1%, is the barrier. It's tested for a lower way beside it, by its curvatures or, if it's a midway form, by a shake. HSE06's barrier is only the highest of its energies at the summits and wells of r²SCAN+rVV10's path, and not its own saddle's. Real layers switch by nuclei and moving walls, so the barrier gives no coercive field or Curie temperature. The FFT grids are set by hand, so that compared runs share them, and VASP warns wherever one is under its accurate size.", "definitions": "The cell is hexagonal, with 5 atoms. In the polar form the planes are stacked as AbBcA from the bottom, so that the lower metal is fourfold and the upper one sixfold, and reversal swaps those. The polar shift is the middle anion's height over the metals' mean. A metal counts as sixfold if its second distance to that anion is under 1.38 times its first, unless both metals' are over 1.3 times and they have slid over 0.3 of the lattice constant from the stacking AbCaB. The potential's step is the electrostatic potential in the vacuum above less that below, and so is positive where the dipole points up. An electron's vacuum level is that much higher below than above. The polarisation is the dipole per area, which is ε₀ times the step. The barrier is the top of the path over the polar form, with that form's lattice held.", "known_errors": ["Against measurements, r²SCAN+rVV10's mean absolute error, as a share of their mean, is 0.4% for lattice constants (16 values; 8% in changes between like cases, with 15 of 16 the right way; mark met); 21% for polar displacements in the types of NbOI₂ and CuInP₂S₆ (8 values, mostly too low; 33% in changes between like cases, with 5 of 5 the right way; mark missed); 5% for the metals' pairing in NbOI₂'s type (3 values, mostly too high; 16% in changes between like cases, with 3 of 3 the right way; mark met); and it's right on whether one cell is polar, antipolar or centred for 17 of 17 compounds (mark met). The marks are our own, and were set beforehand. Nearly all those measurements are of bulk crystals, and some at room temperature. They don't include the lattices of SnS, SnSe, GeS or GeSe, on which the methods differ far more.", "Polarisations and barriers weren't checked against measurements. In an early sample of these monolayers, r²SCAN+rVV10's barriers differ from the RPA's by 4.6% (4 cases, mostly above, and 8% at worst). A barrier depends steeply on the lattice. Repeats with other shakes and four times the search found no lower form, and moved the relaxed barriers by up to 0.2 meV a cell in SnS, GeSe and In₂Se₃, and 2.5 meV (0.9%) in CuInP₂S₆.", "In an early sample, Quantum ESPRESSO differs from VASP by 0.1% (2 cases, mostly below, and 0.8% at worst) in the polarisation, and 3.0% (2 cases, and 47% at worst) in the barrier. Each such percentage is the sum of the differences' sizes over the sum of the values'. A later case can differ by more than the sample's worst.", "Band edges and gaps weren't checked against measurements. These methods' gaps, HSE06's included, are usually under a free layer's quasiparticle gap."], "doubts": ["Some of these results are doubtful; see the notes after them."], "verdict": {"r²SCAN+rVV10": "The polar form is a local minimum.", "r²SCAN": "The polar form is a local minimum.", "PBEsol": "The polar form is a local minimum.", "LDA": "The polar form is a local minimum.", "methods_agree_on_whether_it_has_a_stable_polar_form": "yes"}, "form_relaxed_from_a_polar_start": {"r²SCAN+rVV10": {"lattice_A": [4.012], "thickness_A": 6.5, "polar_shift_A": 0.394}, "r²SCAN": {"lattice_A": [4.028], "thickness_A": 6.49, "polar_shift_A": 0.393}, "PBEsol": {"lattice_A": [3.993], "thickness_A": 6.51, "polar_shift_A": 0.419}, "LDA": {"lattice_A": [3.965], "thickness_A": 6.48, "polar_shift_A": 0.417}, "r²SCAN+rVV10_bonds_A": ["Al: 1 Se at 2.32, 3 Te at 2.64", "Al: 3 Te at 2.70, 3 Se at 2.77"], "polarisation_pC_per_m": {"r²SCAN+rVV10": -13.49, "r²SCAN": -13.28, "PBEsol": -12.62, "LDA": -12.81, "HSE06": -13.52}, "potential's_step_V": {"r²SCAN+rVV10": -1.523, "r²SCAN": -1.5, "PBEsol": -1.425, "LDA": -1.447, "HSE06": -1.526}, "gap_eV": {"r²SCAN+rVV10": 1.43, "r²SCAN": 1.494, "PBEsol": 1.032, "PBEsol with spin–orbit coupling": 0.742, "LDA": 0.979, "HSE06": 1.743}, "valence_and_conduction_edges_against_the_vacuum_above_eV": {"r²SCAN+rVV10": [-5.898, -4.468], "r²SCAN": [-5.928, -4.434], "PBEsol": [-5.57, -4.537], "PBEsol with spin–orbit coupling": [-5.303, -4.561], "LDA": [-5.725, -4.746], "HSE06": [-6.097, -4.355]}, "their_places": {"r²SCAN+rVV10": ["Γ", "0.96 of the way from Γ to M"], "PBEsol with spin–orbit coupling": ["Γ", "0.91 of the way from Γ to M"], "HSE06": ["Γ", "0.96 of the way from Γ to M"]}}, "other_forms'_energies_on_that_lattice_meV_per_cell": {"with sixfold metals and the middle anion centred (AbCaB)": {"r²SCAN+rVV10": 610.79, "r²SCAN": 668.22, "PBEsol": 419.85, "LDA": 408.99, "HSE06": 640.51}, "with both metals fourfold": {"r²SCAN+rVV10": 114.87, "r²SCAN": 86.97}, "polar, but stacked as AbBaC": {"r²SCAN+rVV10": 14.9, "r²SCAN": 14.21, "PBEsol": 18.17, "LDA": 18.88}, "with sixfold metals and the middle anion off-centre": {"PBEsol": 169.51, "LDA": 164.23}}, "other_forms'_energies_on_their_own_lattices_meV_per_cell": {"with sixfold metals and the middle anion centred (AbCaB)": {"r²SCAN+rVV10": 526.74, "r²SCAN": 581.64, "PBEsol": 290.19, "LDA": 276.0}, "with both metals fourfold": {"r²SCAN+rVV10": 81.16, "r²SCAN": 49.15, "PBEsol": 185.53}, "polar, but stacked as AbBaC": {"r²SCAN+rVV10": 14.89, "r²SCAN": 14.2, "PBEsol": 18.13, "LDA": 18.84}, "with sixfold metals and the middle anion off-centre": {"PBEsol": 124.76, "LDA": 118.08}}, "reversal_with_the_lattice_held": {"barrier_meV_per_cell": {"r²SCAN+rVV10": 114.87, "r²SCAN": 86.97, "PBEsol": 169.51, "LDA": 164.23, "HSE06": 116.23}, "methods_agree_that_the_top_is_above_the_polar_form": "yes", "route": {"r²SCAN+rVV10": "By the form with both metals fourfold, which is its top to within 0.5 meV.", "r²SCAN": "By the form with both metals fourfold, which is its top to within 0.5 meV.", "PBEsol": "By the form with sixfold metals and the middle anion off-centre, which is its top to within 0.5 meV.", "LDA": "By the form with sixfold metals and the middle anion off-centre, which is its top to within 0.5 meV."}, "r²SCAN+rVV10_path": {"note": "The second half is the first one's image.", "distance_over_all_atoms_A": [0.0, 0.31, 0.6, 0.88, 1.17, 1.46, 1.75, 2.04, 2.29], "energy_meV_per_cell": [0.0, 7.7, 24.8, 51.0, 78.1, 98.1, 109.4, 114.4, 114.9], "polar_shift_A": [0.39, 0.39, 0.36, 0.32, 0.26, 0.2, 0.13, 0.06, 0.0], "potential's_step_V": [-1.52, -1.5, -1.38, -1.2, -0.95, -0.68, -0.43, -0.19, 0.0], "bonds_at_the_top_A": ["Al: 1 Se at 2.32, 1 Te at 2.64, 1 Te at 2.65, 1 Te at 2.66"], "largest_force_left_at_the_top_eV_per_A": 0.002}}, "other_forms_in_larger_cells": {"search": "The learned potential PET-MAD relaxed 96 shaken starts in cells of 1×1, 2×1, 1×2, 3×1 and 2×2, on the polar form's lattice. It found no other form lower than 10 meV an atom above the polar one."}, "r²SCAN+rVV10_structure_relaxed_from_a_polar_start": {"cell_A": [[3.4744, -2.0059, 0.0], [3.4744, 2.0059, 0.0], [0.0, 0.0, 21.0]], "fractional_positions": {"Te": "0.0000 0.0000 0.3454; 0.0000 0.0000 0.6547", "Al": "0.3333 0.3333 0.4060; 0.6667 0.6667 0.5889", "Se": "0.3333 0.3333 0.5162"}}, "notes_on_the_results": {"doubts": ["In PBEsol and LDA the gap closes with no polar shift or at the top, so those energies depend more on the k-mesh."]}, "run_times": ["r²SCAN+rVV10 relaxation in VASP, 6 runs (5 atoms): 162 to 384 s each on 8 vCPUs (AMD EPYC, Intel Xeon).", "r²SCAN+rVV10 single point and bands in VASP (5 atoms): 65 s on 16 vCPUs (AMD EPYC).", "r²SCAN+rVV10 relaxation in VASP, 8 runs (5 atoms): 246 to 1,243 s each on 16 vCPUs (AMD EPYC, Intel Xeon).", "r²SCAN+rVV10 elastic band in VASP (5 atoms): 1,015 s on 32 vCPUs (AMD EPYC).", "r²SCAN relaxation in VASP, 5 runs (5 atoms): 88 to 348 s each on 8 vCPUs (AMD EPYC, Intel Xeon).", "r²SCAN single point and bands in VASP (5 atoms): 47 s on 16 vCPUs (AMD EPYC).", "r²SCAN relaxation in VASP, 8 runs (5 atoms): 188 to 735 s each on 16 vCPUs (AMD EPYC, Intel Xeon).", "r²SCAN elastic band in VASP (5 atoms): 1,059 s on 32 vCPUs (AMD EPYC).", "PBEsol relaxation in VASP, 13 runs (5 atoms): 34 to 728 s each on 8 vCPUs (AMD EPYC, Intel Xeon).", "PBEsol single point and bands in VASP (5 atoms): 48 s on 8 vCPUs (AMD EPYC).", "PBEsol single point and bands with spin–orbit coupling in VASP (5 atoms): 103 s on 16 vCPUs (AMD EPYC).", "PBEsol elastic band in VASP (5 atoms): 271 s on 32 vCPUs (Intel Xeon).", "LDA relaxation in VASP, 13 runs (5 atoms): 22 to 568 s each on 8 vCPUs (AMD EPYC, Intel Xeon).", "LDA single point and bands in VASP (5 atoms): 72 s on 8 vCPUs (AMD EPYC).", "LDA elastic band in VASP (5 atoms): 318 s on 32 vCPUs (AMD EPYC).", "HSE06 single point in VASP, 3 runs (5 atoms): 112 to 117 s each on 32 vCPUs (AMD EPYC).", "r²SCAN+rVV10 single points with spin in VASP (5 atoms): 269 s on 16 vCPUs (AMD EPYC).", "r²SCAN+rVV10 single points with spin in VASP (5 atoms): 225 s on 8 vCPUs (AMD EPYC).", "a search for other forms with the learned potential PET-MAD (20 atoms): 124 s on 16 vCPUs (Intel Xeon)."]}